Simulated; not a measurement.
{"material": "amorphous Si₇₂Ca₁₆P₆Ti₆ oxide", "nominal_atomic_percent": {"Ca": 5.57, "O": 65.16, "P": 2.09, "Si": 25.09, "Ti": 2.09}, "how_its_cells_were_made": "The learned potential PET-MAD-S 1.6 cooled 6 melts of about 100 atoms (starting temperature 4100 to 4500 K) at 91 to 98 K/ps, with its pressure corrected to DFT's, to 45% of their starting temperature, and then to 300 K in a few ps. VASP, in r²SCAN+rVV10 without spin, then relaxed each glass's atoms and volume at 0 K. Springs kept the hot anions from pairing. So fast a quench leaves more disorder than a real glass has, and the composition may really crystallise or unmix.", "cell": "Number 6 of 6. One cell's values scatter about the glass's.", "atoms_in_the_cell": {"Ca": 5, "O": 66, "P": 2, "Si": 25, "Ti": 3}, "structure": {"method": "A learned potential's quench, last relaxed in r²SCAN+rVV10 by our DFT code.", "cubic_cell_side_angstrom": 11.132, "positions_angstrom": {"Ca": [[2.45, 8.34, 9.61], [2.33, 3.38, 5.88], [1.72, 0.33, 4.69], [7.64, 8.12, 9.68], [1.28, 7.15, 4.94]], "O": [[2.77, 10.41, 2.26], [6.66, 4.2, 5.88], [6.07, 2.15, 7.09], [0.69, 2.71, 4.55], [9.56, 5.07, 2.07], [5.27, 2.64, 2.34], [3.3, 7.85, 2.99], [9.23, 6.3, 10.07], [4.52, 2.97, 5.24], [3.65, 6.52, 5.19], [5.87, 10.63, 6.97], [8.82, 1.17, 10.18], [8.76, 9.23, 5.28], [9.06, 3.7, 9.33], [8.16, 10.88, 3.39], [9.97, 7.72, 0.96], [4.16, 0.09, 5.02], [6.18, 9.6, 4.61], [7.01, 8.81, 2.28], [3.05, 1.56, 3.11], [1.48, 10.17, 8.11], [6.58, 1.9, 4.67], [0.46, 5.62, 0.05], [5.28, 4.62, 8.12], [10.87, 2.63, 10.82], [10.36, 9.53, 3.1], [4.27, 8.79, 6.22], [3.76, 6.93, 7.98], [10.31, 9.34, 7.24], [10.2, 0.23, 5.09], [1.33, 5.31, 6.23], [2.11, 3.52, 10.83], [7.23, 4.11, 2.77], [9.56, 2.63, 5.89], [5.77, 7.13, 3.83], [7.59, 9.99, 10.7], [5.63, 0.08, 2.72], [5.38, 3.73, 0.21], [5.92, 6.63, 6.54], [10.93, 6.96, 3.24], [8.21, 8.1, 7.45], [6.57, 1.26, 0.41], [2.09, 1.29, 6.76], [8.52, 3.14, 0.71], [4.26, 5.29, 2.82], [7.81, 5.45, 7.95], [1.27, 9.35, 5.56], [10.42, 5.53, 7.91], [10.14, 7.28, 5.85], [3.47, 8.73, 0.34], [3.97, 1.25, 0.58], [8.27, 0.61, 6.97], [8.33, 6.84, 3.52], [6.54, 6.28, 1.51], [1.62, 5.16, 8.81], [6.55, 0.7, 9.09], [1.2, 7.55, 7.46], [1.47, 1.19, 0.93], [0.33, 7.89, 9.91], [1.2, 8.5, 1.71], [1.58, 1.32, 9.42], [5.82, 6.81, 9.83], [3.14, 5.94, 10.65], [9.48, 2.71, 3.22], [10.05, 4.85, 4.59], [10.79, 0.95, 7.61]], "P": [[9.31, 8.36, 6.48], [5.97, 2.82, 5.71]], "Si": [[9.4, 10.25, 4.19], [4.41, 7.22, 6.52], [1.24, 0.7, 7.96], [0.79, 9.11, 7.06], [4.25, 6.68, 3.63], [2.85, 0.8, 1.67], [8.69, 3.69, 2.2], [10.85, 8.26, 2.21], [6.76, 0.71, 7.53], [10.31, 3.21, 4.54], [9.66, 5.93, 3.44], [6.97, 7.25, 2.74], [6.74, 10.13, 3.19], [9.15, 5.22, 8.82], [5.09, 10.08, 5.68], [5.31, 2.17, 0.77], [9.3, 2.64, 10.53], [7.4, 0.39, 10.44], [2.79, 8.84, 1.74], [0.82, 5.91, 7.6], [1.25, 2.14, 10.76], [1.79, 5.06, 10.43], [10.62, 6.91, 10.8], [9.7, 1.11, 6.43], [6.44, 5.23, 7.18]], "Ti": [[4.86, 1.39, 3.72], [4.56, 5.83, 9.37], [5.73, 4.63, 1.84]]}}, "density": {"method": "The volume that VASP's r²SCAN+rVV10 gave after the learned potential's quench.", "known_error": "It was 4% from the measured density (root mean square) in 45 oxide glasses and dense films.", "g_per_cm3": 2.6}, "thermal_conductivity": {"method": "Calculated by the harmonic theory of Allen and Feldman, in r²SCAN+rVV10 without spin, by our plane-wave PAW DFT code. That relaxed the cell's atoms again at its volume, to 0.003 eV/Å, and found its force constants by perturbation theory, at 500 eV and Γ. They were interpolated to 4×4×4 wavevectors, with the long-ranged forces of the Born charges. A mode's diffusivity sums its couplings to the others by the heat flux, and we gave that sum's delta function a Gaussian's standard deviation of 1.4 meV, which is four spacings of the lower half of the modes. The modes have Bose–Einstein statistics, and the structure is frozen at every temperature. Anharmonicity, the long free paths of sound waves, any electrons' heat and a film's interfaces are left out.", "known_error": "It usually reads low, and it failed its check on films. For about 55 bulk oxide glasses at room temperature, it gave a median 0.8 of the measured value, and 0.65 to 1.1 for eight in ten. About a quarter of those were measured as diffusivities, which we multiplied by our own heat capacities. For 19 oxide and nitride films the median was 0.8 too, but that range was 0.5 to 1.6, and it predicted the changes between one laboratory's films no better than assuming none. In–Zn and In–Ga–Zn oxides read 0.45 to 0.75, and no oxide of Hf or Zr could be checked. Other temperatures are nearly unchecked, and the cold values can be much lower still, as Si₃N₄'s was at 100 K.", "at_300_k_w_per_m_k": 0.822, "along_x_y_and_z_at_300_k_w_per_m_k": [0.764, 0.946, 0.754], "by_temperature_w_per_m_k": {"100 K": 0.425, "150 K": 0.58, "200 K": 0.686, "250 K": 0.763, "300 K": 0.822, "400 K": 0.903, "500 K": 0.954, "600 K": 0.988}}, "dielectric_response": {"method": "Perturbation theory in r²SCAN+rVV10 by our DFT code, on a shifted 2×2×2 mesh, with the ions' part from the harmonic modes at Γ. One soft mode can dominate that part in a cell.", "known_error": "These weren't themselves checked against measurements. In 356 oxide cells both constants were a median 2% above those of a method in VASP, whose static constant erred by about 25% against measured oxides. That one was 1.6 to 1.8 times too high for five of nine films with much La or Zr, and only 0.4 to 0.6 of the four highest measured constants, those of Nb₂O₅, SrTa₂O₆, LaLuO₃ and a bismuth borate.", "electronic_dielectric_constant": 2.51, "static_dielectric_constant": 5.89, "mean_born_charges_e": {"Ca": 2.39, "O": -1.7, "P": 3.29, "Si": 3.28, "Ti": 3.82}}, "run_times": ["r²SCAN+rVV10 relaxation, perturbation theory with a field and Allen–Feldman sums in our DFT code (101 atoms): 441 s on 16 vCPUs (AMD EPYC)."]}